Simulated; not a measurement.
{"formula": "NaBiCr2O8", "space_group": "I-4m2", "property": "spin–orbit splittings at the band edges", "method": {"name": "r²SCAN with spin–orbit coupling", "program": "dft", "known_error": "In our tests on 11 semiconductors with no atom heavier than tellurium, r²SCAN's split-off energies were typically 5% under the measured ones (in Carrier and Wei, arXiv:cond-mat/0403409), while its gaps are usually too narrow, and its spin splittings have had only one test against measurement (Sakano et al., arXiv:1205.3005)."}, "notes": ["The bands, and so the gap, were made self-consistent with spin–orbit coupling, with no atom moved.", "Coordinates of k are in the reciprocal axes of the conventional cell.", "The remaining notes are on the crystal's structure and ground state.", "With spin–orbit coupling a gap in r²SCAN is usually too narrow, so it needn't be nearer the real one than the gap without."], "structure": {"cell": {"a": 7.255, "c": 6.282}, "sites": [["Na", "2a", 0, 0, 0], ["Bi", "2c", 0, 0.5, 0.25], ["Cr", "2b", 0, 0, 0.5], ["Cr", "2d", 0, 0.5, 0.75], ["O", "8i", 0.1821, 0, 0.6547], ["O", "8i", 0.3226, 0, 0.0868]], "relaxed_in": "r²SCAN", "starting_structure": "a calculated one, made by putting other elements into a structure from the Materials Project or the Crystallography Open Database and relaxing it with the learned potential PET-OMat"}, "values": {"r²SCAN_gap_without_the_coupling_eV": 2.56, "r²SCAN_gap_with_the_coupling_eV": 2.45, "valence_top_at": "Γ", "conduction_bottom_at": "near k = (0.04, 0, 0.54)", "valence_spin_splitting_meV": 0, "valence_spin_splitting_coefficient_α_eV_Å": "under 0.05", "conduction_spin_splitting_meV": 8}, "ground_state": {"method": "r²SCAN", "program": "dft", "energy_above_hull_meV_per_atom": 0, "magnetic_order": "none"}, "notes_on_the_results": {"notes": ["Without the coupling, the valence edge at Γ has three levels within 92 meV. With it, the second pair of levels there lies 83 meV lower than the first, and the third 99 meV lower. The closest fit to one threefold level has a split-off energy of 22 meV. That doesn't count as a value, since unrelated levels can fit so small an energy by chance.", "Without the coupling, the conduction edge isn't a threefold level that lies clear of the other bands, so it gets no split-off energy.", "Spins at the valence edge: the band's two branches lie within 1 meV of each other. Near Γ they have no splitting that is linear in k, or one with a coefficient under 0.05 eV Å. The fit gives about 0.005, which is too small to be resolved here.", "Spins at the conduction edge: the band's two branches lie 8.2 meV apart. The edge is a valley away from the k-points at which time reversal makes them meet, so it has no linear coefficient. Of such points the band comes nearest to the edge at the zone-boundary point k = (0.5, 0, 0.5), 111 meV higher, near which its branches part by 2αk, with α of 0.12 eV Å roughly across [0 0 1] and next to nothing along it.", "The remaining notes are on the crystal's structure and ground state.", "Without spin–orbit coupling, a wide gap in r²SCAN of an oxide of Bi is typically within about 10% of the measured edge of absorption."]}, "run_times": {"this_property": ["r²SCAN+SOC single point with band energies (12 atoms, 4×4×4 k-mesh, with a search for the band edges over many further k-points): 10 s on 16 vCPUs (AMD EPYC)."]}}